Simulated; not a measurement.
{"material": "amorphous Lu₀.₇Mg₀.₃O₁.₃₅ on 4H-SiC", "family": "amorphous insulators on GaN and silicon carbide", "design": {"channel": "4H-SiC", "host": "Lu", "guest": "Mg", "share": 0.3, "nitrogen": 0}, "what": "one periodic stack of amorphous Lu₀.₇Mg₀.₃O₁.₃₅ and 4H-SiC(0001), with two interfaces", "formula": "Lu30Mg13C120H24O70Si120", "method": "Quenched from the melt with the learned potential PET-MAD, and partly relaxed in r²SCAN with the channel's inner planes held. The barriers use this stack's line-up, HSE06 edges for the channel, and dielectric-dependent PBE0 edges for the vibrating glass. The channel is two mirrored halves, whose backs are capped with hydrogen and face each other across a gap.", "check_against_measurements": {"summary": "Barriers for holes were compared with 18 photoemission values from three groups, mostly of simple oxides on GaN. A change of insulator within one group's values was 0.63 eV off, against 1.03 eV for predicting no change, but among the metal oxides alone it was hardly better than predicting no change. Barriers for electrons failed the same check (1.6 eV off, no better than no change), and oxynitrides, the interface's own dipole and the other properties are unchecked.", "properties": {"barrier for holes": {"bar": "missed, with an error in a change of 0.63 eV, where 0.5 was allowed and predicting no change gives 1.03", "least_change_taken_as_resolved": "0.65 eV"}}, "failed": {"barrier for electrons": "an error in a change of 1.63 eV, against a bar of 0.50 and 1.60 for predicting no change"}}, "known_limit": "Against 12 measured cases on GaN and SiC, ten of this method's conduction edges were within about 0.8 eV, as often high as low. MgO's was about 3 eV too low, and that of an oxide of Al and Ti 1.5 eV too high. So a change in the barrier for electrons between insulators was no better than predicting none.", "caveats": ["By our own rule, a cell is partly crystallised if its cations' strongest Bragg peak is over half a perfect crystal's. Glassy ones have 0.15 to 0.4 of it, and some lie between.", "The hybrid's gaps of these glasses can miss those of real films by about 2 eV either way. Silica's is 9.9 eV against a measured 8.9 (Afanas'ev and Stesmans, 2000), and MgO's barriers on GaN are 2.3 eV for holes and 0.1 for electrons, against a measured 1.2 and 2.8 (Supardan and colleagues, 2019)."], "quench_ps": 13.8, "partly_crystallised": false, "strongest_bragg_peak_of_the_cations": 0.349, "barriers_ev": {"electrons": 0.05, "holes": 2.472}, "r2scan_gap_at_one_k_point_ev": 3.031, "largest_force_left_ev_angstrom": 0.056, "structure_from_learned_potential": {"lattice_angstrom": [[9.228, 5.328, 0.0], [-9.228, 5.328, 0.0], [0.0, 0.0, 44.15]], "sites_fractional": [["Si", 0.0019, 0.5082, 0.6215], ["Si", 0.1656, 0.8383, 0.6204], ["Si", 0.0038, 0.0083, 0.6205], ["Si", 0.1686, 0.3403, 0.6207], ["Si", 0.3348, 0.6711, 0.6201], ["Si", 0.3342, 0.169, 0.6189], ["Si", 0.5001, 0.5072, 0.6206], ["Si", 0.6725, 0.8403, 0.6219], ["Si", 0.4977, 0.0017, 0.621], ["Si", 0.6663, 0.3367, 0.6209], ["Si", 0.8365, 0.675, 0.6207], ["Si", 0.8363, 0.1733, 0.623], ["C", 0.1682, 0.6717, 0.6063], ["C", 0.3343, 0.0024, 0.6057], ["C", 0.1689, 0.1734, 0.6062], ["C", 0.334, 0.5044, 0.6063], ["C", 0.5036, 0.8378, 0.6072], ["C", 0.5013, 0.3391, 0.6066], ["C", 0.6683, 0.6723, 0.6068], ["C", 0.836, 0.0072, 0.6072], ["C", 0.6673, 0.1693, 0.6078], ["C", 0.8334, 0.5049, 0.6072], ["C", 0.0005, 0.8397, 0.6062], ["C", 0.0005, 0.3384, 0.6074], ["Si", 0.1667, 0.6673, 0.5637], ["Si", 0.3335, 1.0, 0.5633], ["Si", 0.1667, 0.1677, 0.5635], ["Si", 0.3332, 0.5005, 0.5635], ["Si", 0.5008, 0.8342, 0.564], ["Si", 0.5005, 0.3346, 0.5636], ["Si", 0.667, 0.6678, 0.5638], ["Si", 0.8336, 0.0014, 0.5641], ["Si", 0.667, 0.167, 0.5642], ["Si", 0.8333, 0.5008, 0.564], ["Si", 0.9999, 0.8343, 0.5636], ["Si", 0.9997, 0.3338, 0.5642], ["C", 0.1667, 0.5, 0.5495], ["C", 0.3333, 0.8333, 0.5495], ["C", 0.1667, 1.0, 0.5495], ["C", 0.3333, 0.3333, 0.5495], ["C", 0.5, 0.6667, 0.5495], ["C", 0.5, 0.1667, 0.5495], ["C", 0.6667, 0.5, 0.5495], ["C", 0.8333, 0.8333, 0.5495], ["C", 0.6667, 1.0, 0.5495], ["C", 0.8333, 0.3333, 0.5495], ["C", 0.0, 0.6667, 0.5495], ["C", 0.0, 0.1667, 0.5495], ["Si", 0.1667, 0.5, 0.5066], ["Si", 0.3333, 0.8333, 0.5066], ["Si", 0.1667, 1.0, 0.5066], ["Si", 0.3333, 0.3333, 0.5066], ["Si", 0.5, 0.6667, 0.5066], ["Si", 0.5, 0.1667, 0.5066], ["Si", 0.6667, 0.5, 0.5066], ["Si", 0.8333, 0.8333, 0.5066], ["Si", 0.6667, 1.0, 0.5066], ["Si", 0.8333, 0.3333, 0.5066], ["Si", 0.0, 0.6667, 0.5066], ["Si", 0.0, 0.1667, 0.5066], ["C", 0.1667, 0.6667, 0.4924], ["C", 0.3333, 0.0, 0.4924], ["C", 0.1667, 0.1667, 0.4924], ["C", 0.3333, 0.5, 0.4924], ["C", 0.5, 0.8333, 0.4924], ["C", 0.5, 0.3333, 0.4924], ["C", 0.6667, 0.6667, 0.4924], ["C", 0.8333, 0.0, 0.4924], ["C", 0.6667, 0.1667, 0.4924], ["C", 0.8333, 0.5, 0.4924], ["C", 0.0, 0.8333, 0.4924], ["C", 0.0, 0.3333, 0.4924], ["Si", 0.1667, 0.6667, 0.4496], ["Si", 0.3333, 0.0, 0.4496], ["Si", 0.1667, 0.1667, 0.4496], ["Si", 0.3333, 0.5, 0.4496], ["Si", 0.5, 0.8333, 0.4496], ["Si", 0.5, 0.3333, 0.4496], ["Si", 0.6667, 0.6667, 0.4496], ["Si", 0.8333, 0.0, 0.4496], ["Si", 0.6667, 0.1667, 0.4496], ["Si", 0.8333, 0.5, 0.4496], ["Si", 0.0, 0.8333, 0.4496], ["Si", 0.0, 0.3333, 0.4496], ["C", 1.0, 0.5, 0.4355], ["C", 0.1667, 0.8333, 0.4355], ["C", 0.0, 0.0, 0.4355], ["C", 0.1667, 0.3333, 0.4355], ["C", 0.3333, 0.6667, 0.4355], ["C", 0.3333, 0.1667, 0.4355], ["C", 0.5, 0.5, 0.4355], ["C", 0.6667, 0.8333, 0.4355], ["C", 0.5, 1.0, 0.4355], ["C", 0.6667, 0.3333, 0.4355], ["C", 0.8333, 0.6667, 0.4355], ["C", 0.8333, 0.1667, 0.4355], ["Si", 1.0, 0.5, 0.3926], ["Si", 0.1667, 0.8333, 0.3926], ["Si", 0.0, 0.0, 0.3926], ["Si", 0.1667, 0.3333, 0.3926], ["Si", 0.3333, 0.6667, 0.3926], ["Si", 0.3333, 0.1667, 0.3926], ["Si", 0.5, 0.5, 0.3926], ["Si", 0.6667, 0.8333, 0.3926], ["Si", 0.5, 1.0, 0.3926], ["Si", 0.6667, 0.3333, 0.3926], ["Si", 0.8333, 0.6667, 0.3926], ["Si", 0.8333, 0.1667, 0.3926], ["C", 0.1667, 0.6667, 0.3783], ["C", 0.3333, 0.0, 0.3783], ["C", 0.1667, 0.1667, 0.3783], ["C", 0.3333, 0.5, 0.3783], ["C", 0.5, 0.8333, 0.3783], ["C", 0.5, 0.3333, 0.3783], ["C", 0.6667, 0.6667, 0.3783], ["C", 0.8333, 0.0, 0.3783], ["C", 0.6667, 0.1667, 0.3783], ["C", 0.8333, 0.5, 0.3783], ["C", 0.0, 0.8333, 0.3783], ["C", 0.0, 0.3333, 0.3783], ["H", 0.1667, 0.6667, 0.3541], ["H", 0.3333, 0.0, 0.3541], ["H", 0.1667, 0.1667, 0.3541], ["H", 0.3333, 0.5, 0.3541], ["H", 0.5, 0.8333, 0.3541], ["H", 0.5, 0.3333, 0.3541], ["H", 0.6667, 0.6667, 0.3541], ["H", 0.8333, 0.0, 0.3541], ["H", 0.6667, 0.1667, 0.3541], ["H", 0.8333, 0.5, 0.3541], ["H", 0.0, 0.8333, 0.3541], ["H", 0.0, 0.3333, 0.3541], ["Si", 0.9994, 0.4983, 0.9999], ["Si", 0.1682, 0.8341, 0.0009], ["Si", 0.0003, 0.9988, 0.0019], ["Si", 0.1653, 0.3362, 0.001], ["Si", 0.3357, 0.669, 0.9996], ["Si", 0.3297, 0.1676, 1.0], ["Si", 0.4989, 0.4998, 0.9989], ["Si", 0.6661, 0.8332, 0.0013], ["Si", 0.4973, 0.0015, 0.9987], ["Si", 0.6621, 0.3321, 0.9986], ["Si", 0.8342, 0.6684, 0.999], ["Si", 0.8328, 0.1635, 0.0004], ["C", 0.1671, 0.6655, 0.014], ["C", 0.3335, 0.0028, 0.0142], ["C", 0.1661, 0.1689, 0.0149], ["C", 0.3345, 0.5021, 0.0139], ["C", 0.4998, 0.8361, 0.0139], ["C", 0.4978, 0.3335, 0.0135], ["C", 0.666, 0.6656, 0.0137], ["C", 0.8322, 0.9983, 0.0151], ["C", 0.6654, 0.1667, 0.0131], ["C", 0.8313, 0.4994, 0.013], ["C", 0.9998, 0.8313, 0.0147], ["C", 0.9976, 0.3322, 0.0146], ["Si", 0.1668, 0.6662, 0.0569], ["Si", 0.3337, 0.0008, 0.057], ["Si", 0.1669, 0.1673, 0.0574], ["Si", 0.3339, 0.5006, 0.0569], ["Si", 0.4998, 0.8341, 0.0569], ["Si", 0.4997, 0.3335, 0.0567], ["Si", 0.6666, 0.6661, 0.0568], ["Si", 0.8329, 0.9998, 0.0575], ["Si", 0.6662, 0.1667, 0.0566], ["Si", 0.8328, 0.4998, 0.0565], ["Si", 0.9996, 0.8324, 0.0573], ["Si", 0.9994, 0.3331, 0.0572], ["C", 0.1667, 0.5, 0.0712], ["C", 0.3333, 0.8333, 0.0712], ["C", 0.1667, 1.0, 0.0712], ["C", 0.3333, 0.3333, 0.0712], ["C", 0.5, 0.6667, 0.0712], ["C", 0.5, 0.1667, 0.0712], ["C", 0.6667, 0.5, 0.0712], ["C", 0.8333, 0.8333, 0.0712], ["C", 0.6667, 1.0, 0.0712], ["C", 0.8333, 0.3333, 0.0712], ["C", 0.0, 0.6667, 0.0712], ["C", 0.0, 0.1667, 0.0712], ["Si", 0.1667, 0.5, 0.1141], ["Si", 0.3333, 0.8333, 0.1141], ["Si", 0.1667, 1.0, 0.1141], ["Si", 0.3333, 0.3333, 0.1141], ["Si", 0.5, 0.6667, 0.1141], ["Si", 0.5, 0.1667, 0.1141], ["Si", 0.6667, 0.5, 0.1141], ["Si", 0.8333, 0.8333, 0.1141], ["Si", 0.6667, 1.0, 0.1141], ["Si", 0.8333, 0.3333, 0.1141], ["Si", 0.0, 0.6667, 0.1141], ["Si", 0.0, 0.1667, 0.1141], ["C", 0.1667, 0.6667, 0.1283], ["C", 0.3333, 0.0, 0.1283], ["C", 0.1667, 0.1667, 0.1283], ["C", 0.3333, 0.5, 0.1283], ["C", 0.5, 0.8333, 0.1283], ["C", 0.5, 0.3333, 0.1283], ["C", 0.6667, 0.6667, 0.1283], ["C", 0.8333, 0.0, 0.1283], ["C", 0.6667, 0.1667, 0.1283], ["C", 0.8333, 0.5, 0.1283], ["C", 0.0, 0.8333, 0.1283], ["C", 0.0, 0.3333, 0.1283], ["Si", 0.1667, 0.6667, 0.1711], ["Si", 0.3333, 0.0, 0.1711], ["Si", 0.1667, 0.1667, 0.1711], ["Si", 0.3333, 0.5, 0.1711], ["Si", 0.5, 0.8333, 0.1711], ["Si", 0.5, 0.3333, 0.1711], ["Si", 0.6667, 0.6667, 0.1711], ["Si", 0.8333, 0.0, 0.1711], ["Si", 0.6667, 0.1667, 0.1711], ["Si", 0.8333, 0.5, 0.1711], ["Si", 0.0, 0.8333, 0.1711], ["Si", 0.0, 0.3333, 0.1711], ["C", 1.0, 0.5, 0.1852], ["C", 0.1667, 0.8333, 0.1852], ["C", 0.0, 0.0, 0.1852], ["C", 0.1667, 0.3333, 0.1852], ["C", 0.3333, 0.6667, 0.1852], ["C", 0.3333, 0.1667, 0.1852], ["C", 0.5, 0.5, 0.1852], ["C", 0.6667, 0.8333, 0.1852], ["C", 0.5, 1.0, 0.1852], ["C", 0.6667, 0.3333, 0.1852], ["C", 0.8333, 0.6667, 0.1852], ["C", 0.8333, 0.1667, 0.1852], ["Si", 1.0, 0.5, 0.2281], ["Si", 0.1667, 0.8333, 0.2281], ["Si", 0.0, 0.0, 0.2281], ["Si", 0.1667, 0.3333, 0.2281], ["Si", 0.3333, 0.6667, 0.2281], ["Si", 0.3333, 0.1667, 0.2281], ["Si", 0.5, 0.5, 0.2281], ["Si", 0.6667, 0.8333, 0.2281], ["Si", 0.5, 1.0, 0.2281], ["Si", 0.6667, 0.3333, 0.2281], ["Si", 0.8333, 0.6667, 0.2281], ["Si", 0.8333, 0.1667, 0.2281], ["C", 0.1667, 0.6667, 0.2424], ["C", 0.3333, 0.0, 0.2424], ["C", 0.1667, 0.1667, 0.2424], ["C", 0.3333, 0.5, 0.2424], ["C", 0.5, 0.8333, 0.2424], ["C", 0.5, 0.3333, 0.2424], ["C", 0.6667, 0.6667, 0.2424], ["C", 0.8333, 0.0, 0.2424], ["C", 0.6667, 0.1667, 0.2424], ["C", 0.8333, 0.5, 0.2424], ["C", 0.0, 0.8333, 0.2424], ["C", 0.0, 0.3333, 0.2424], ["H", 0.1667, 0.6667, 0.2666], ["H", 0.3333, 0.0, 0.2666], ["H", 0.1667, 0.1667, 0.2666], ["H", 0.3333, 0.5, 0.2666], ["H", 0.5, 0.8333, 0.2666], ["H", 0.5, 0.3333, 0.2666], ["H", 0.6667, 0.6667, 0.2666], ["H", 0.8333, 0.0, 0.2666], ["H", 0.6667, 0.1667, 0.2666], ["H", 0.8333, 0.5, 0.2666], ["H", 0.0, 0.8333, 0.2666], ["H", 0.0, 0.3333, 0.2666], ["O", 0.3273, 0.0656, 0.7781], ["Mg", 0.0231, 0.5653, 0.8178], ["O", 0.4203, 0.3204, 0.7047], ["O", 0.861, 0.4952, 0.91], ["Mg", 0.1486, 0.1759, 0.9439], ["O", 0.067, 0.1862, 0.8516], ["Lu", 0.8517, 0.0499, 0.8767], ["O", 0.8568, 0.0851, 0.792], ["O", 0.6552, 0.3324, 0.6584], ["O", 0.955, 0.3723, 0.8325], ["O", 0.1639, 0.6193, 0.9063], ["O", 0.8353, 0.6853, 0.6582], ["Lu", 0.2, 0.7783, 0.8743], ["O", 0.4785, 0.8059, 0.7122], ["O", 0.0521, 0.026, 0.7205], ["Lu", 0.5115, 0.5445, 0.8024], ["Lu", 0.6706, 0.5135, 0.6832], ["O", 0.7818, 0.9689, 0.7231], ["Lu", 0.0227, 0.6759, 0.9338], ["Lu", 0.1563, 0.9375, 0.7452], ["O", 0.4887, 0.9966, 0.659], ["O", 0.3606, 0.3519, 0.8311], ["O", 0.5624, 0.3934, 0.7821], ["Lu", 0.6647, 0.6604, 0.9317], ["O", 0.1442, 0.3088, 0.7185], ["Lu", 0.8735, 0.8649, 0.6904], ["O", 0.3414, 0.6738, 0.6572], ["Mg", 0.2261, 0.4177, 0.7557], ["Lu", 0.1925, 0.1878, 0.6868], ["O", 0.7115, 0.8748, 0.9077], ["O", 0.4128, 0.6295, 0.8358], ["O", 0.1764, 0.8369, 0.9643], ["O", 0.4588, 0.6452, 0.9039], ["Lu", 0.467, 0.9807, 0.7556], ["O", 0.3315, 0.1597, 0.6555], ["Lu", 0.4496, 0.216, 0.8131], ["O", 0.1775, 0.5243, 0.7862], ["O", 0.2887, 0.3345, 0.9057], ["Lu", 0.8142, 0.6552, 0.7524], ["O", 0.2261, 0.0327, 0.8381], ["O", 0.6851, 0.682, 0.7153], ["O", 0.3277, 0.9822, 0.7146], ["Lu", 0.4836, 0.1679, 0.6884], ["O", 0.6548, 0.9751, 0.8438], ["Lu", 0.252, 0.5049, 0.9286], ["O", 0.1602, 0.8406, 0.6567], ["Lu", 0.1975, 0.1103, 0.8827], ["O", 0.8336, 0.1538, 0.9632], ["Mg", 0.34, 0.7155, 0.7996], ["Mg", 0.5002, 0.4058, 0.7422], ["Lu", 0.754, 0.1842, 0.8232], ["O", 0.6492, 0.324, 0.9612], ["O", 0.8951, 0.5423, 0.7812], ["O", 0.9498, 0.6401, 0.8508], ["Mg", 0.5453, 0.1063, 0.8826], ["O", 0.8373, 0.6747, 0.9612], ["O", 0.1417, 0.8929, 0.905], ["Lu", 0.1594, 0.3795, 0.8249], ["O", 0.2173, 0.7437, 0.8276], ["O", 0.5016, 0.4983, 0.9612], ["Lu", 0.7387, 0.3186, 0.7554], ["O", 0.4103, 0.1519, 0.9047], ["O", 0.6118, 0.1574, 0.7877], ["O", 0.0038, 0.0029, 0.9655], ["O", 0.8627, 0.9051, 0.8398], ["O", 0.0032, 0.729, 0.7259], ["Lu", 0.016, 0.3747, 0.6884], ["Lu", 0.8114, 0.31, 0.9352], ["O", 0.7467, 0.1699, 0.8968], ["Mg", 0.5984, 0.7728, 0.7443], ["O", 0.0126, 0.0212, 0.6578], ["O", 0.6218, 0.1408, 0.7223], ["O", 0.6119, 0.2476, 0.8479], ["Mg", 0.8506, 0.9974, 0.9418], ["O", 0.1721, 0.3469, 0.6586], ["Lu", 0.8501, 0.7227, 0.8229], ["O", 0.1929, 0.5794, 0.7107], ["Lu", 0.0488, 0.0601, 0.813], ["O", 0.4288, 0.8931, 0.8896], ["Lu", 0.2725, 0.791, 0.6872], ["O", 0.2453, 0.7978, 0.7667], ["O", 0.0034, 0.5154, 0.6581], ["Lu", 0.3958, 0.5812, 0.6947], ["O", 0.8387, 0.1799, 0.661], ["Mg", 0.3112, 0.0, 0.9376], ["O", 0.3494, 0.6746, 0.9622], ["O", 0.6061, 0.4808, 0.902], ["Lu", 0.5092, 0.8479, 0.9319], ["Lu", 0.7541, 0.4605, 0.8698], ["O", 0.528, 0.8405, 0.7798], ["O", 0.6908, 0.8534, 0.6593], ["Lu", 0.6587, 0.9973, 0.6891], ["Mg", 0.4808, 0.3216, 0.9339], ["O", 0.4841, 0.9958, 0.9611], ["O", 0.3202, 0.1679, 0.9621], ["O", 0.1647, 0.3424, 0.9639], ["O", 0.1427, 0.2503, 0.7837], ["Mg", 0.7008, 0.8978, 0.8061], ["O", 0.018, 0.8633, 0.788], ["O", 0.7088, 0.7284, 0.7848], ["O", 0.4328, 0.5431, 0.7509], ["O", 0.6689, 0.8339, 0.9637], ["Lu", 0.4494, 0.4813, 0.8727], ["Lu", 0.9565, 0.1447, 0.7471], ["Mg", 0.2086, 0.8945, 0.8056], ["O", 0.7002, 0.4517, 0.7277], ["O", 0.9325, 0.3433, 0.7372], ["O", 0.9985, 0.4931, 0.9626], ["Mg", 0.5165, 0.7973, 0.8661], ["Lu", 0.0814, 0.5938, 0.7495], ["O", 0.6482, 0.5626, 0.8417], ["O", 0.0107, 0.0892, 0.9101], ["O", 0.5006, 0.5202, 0.6581]]}, "structure_after_r2scan": {"lattice_angstrom": [[9.228, 5.328, 0.0], [-9.228, 5.328, 0.0], [0.0, 0.0, 44.15]], "sites_fractional": [["Si", 0.002, 0.5063, 0.6224], ["Si", 0.1642, 0.8391, 0.6193], ["Si", 0.0018, 0.0057, 0.6199], ["Si", 0.1675, 0.3372, 0.6212], ["Si", 0.3331, 0.6718, 0.6204], ["Si", 0.3332, 0.1665, 0.6185], ["Si", 0.4984, 0.5039, 0.6208], ["Si", 0.6703, 0.8361, 0.6211], ["Si", 0.4988, 0.0009, 0.6197], ["Si", 0.6643, 0.3325, 0.6212], ["Si", 0.8343, 0.6707, 0.6207], ["Si", 0.8325, 0.1687, 0.6226], ["C", 0.1663, 0.6705, 0.6065], ["C", 0.3339, 0.0012, 0.6051], ["C", 0.1678, 0.1714, 0.6061], ["C", 0.3325, 0.5036, 0.607], ["C", 0.5022, 0.8352, 0.6068], ["C", 0.5003, 0.3371, 0.6066], ["C", 0.6666, 0.6684, 0.6067], ["C", 0.8339, 0.0042, 0.6069], ["C", 0.6671, 0.1684, 0.6069], ["C", 0.8331, 0.5016, 0.6079], ["C", 0.9973, 0.8368, 0.6057], ["C", 0.9996, 0.3365, 0.6081], ["Si", 0.1664, 0.6669, 0.5638], ["Si", 0.3335, 0.9998, 0.5631], ["Si", 0.1666, 0.1676, 0.5635], ["Si", 0.333, 0.5004, 0.5639], ["Si", 0.5005, 0.8335, 0.5638], ["Si", 0.5004, 0.3343, 0.5638], ["Si", 0.6667, 0.667, 0.5638], ["Si", 0.8332, 0.0008, 0.564], ["Si", 0.6671, 0.1671, 0.564], ["Si", 0.8334, 0.5001, 0.5643], ["Si", 0.999, 0.8337, 0.5634], ["Si", 0.9996, 0.3337, 0.5645], ["C", 0.1667, 0.5, 0.5495], ["C", 0.3333, 0.8333, 0.5495], ["C", 0.1667, 1.0, 0.5495], ["C", 0.3333, 0.3333, 0.5495], ["C", 0.5, 0.6667, 0.5495], ["C", 0.5, 0.1667, 0.5495], ["C", 0.6667, 0.5, 0.5495], ["C", 0.8333, 0.8333, 0.5495], ["C", 0.6667, 1.0, 0.5495], ["C", 0.8333, 0.3333, 0.5495], ["C", 0.0, 0.6667, 0.5495], ["C", 0.0, 0.1667, 0.5495], ["Si", 0.1667, 0.5, 0.5066], ["Si", 0.3333, 0.8333, 0.5066], ["Si", 0.1667, 1.0, 0.5066], ["Si", 0.3333, 0.3333, 0.5066], ["Si", 0.5, 0.6667, 0.5066], ["Si", 0.5, 0.1667, 0.5066], ["Si", 0.6667, 0.5, 0.5066], ["Si", 0.8333, 0.8333, 0.5066], ["Si", 0.6667, 1.0, 0.5066], ["Si", 0.8333, 0.3333, 0.5066], ["Si", 0.0, 0.6667, 0.5066], ["Si", 0.0, 0.1667, 0.5066], ["C", 0.1667, 0.6667, 0.4924], ["C", 0.3333, 0.0, 0.4924], ["C", 0.1667, 0.1667, 0.4924], ["C", 0.3333, 0.5, 0.4924], ["C", 0.5, 0.8333, 0.4924], ["C", 0.5, 0.3333, 0.4924], ["C", 0.6667, 0.6667, 0.4924], ["C", 0.8333, 0.0, 0.4924], ["C", 0.6667, 0.1667, 0.4924], ["C", 0.8333, 0.5, 0.4924], ["C", 0.0, 0.8333, 0.4924], ["C", 0.0, 0.3333, 0.4924], ["Si", 0.1667, 0.6667, 0.4496], ["Si", 0.3333, 0.0, 0.4496], ["Si", 0.1667, 0.1667, 0.4496], ["Si", 0.3333, 0.5, 0.4496], ["Si", 0.5, 0.8333, 0.4496], ["Si", 0.5, 0.3333, 0.4496], ["Si", 0.6667, 0.6667, 0.4496], ["Si", 0.8333, 0.0, 0.4496], ["Si", 0.6667, 0.1667, 0.4496], ["Si", 0.8333, 0.5, 0.4496], ["Si", 0.0, 0.8333, 0.4496], ["Si", 0.0, 0.3333, 0.4496], ["C", 1.0, 0.5, 0.4355], ["C", 0.1667, 0.8333, 0.4355], ["C", 0.0, 0.0, 0.4355], ["C", 0.1667, 0.3333, 0.4355], ["C", 0.3333, 0.6667, 0.4355], ["C", 0.3333, 0.1667, 0.4355], ["C", 0.5, 0.5, 0.4355], ["C", 0.6667, 0.8333, 0.4355], ["C", 0.5, 1.0, 0.4355], ["C", 0.6667, 0.3333, 0.4355], ["C", 0.8333, 0.6667, 0.4355], ["C", 0.8333, 0.1667, 0.4355], ["Si", 1.0, 0.5, 0.3926], ["Si", 0.1667, 0.8333, 0.3926], ["Si", 0.0, 0.0, 0.3926], ["Si", 0.1667, 0.3333, 0.3926], ["Si", 0.3333, 0.6667, 0.3926], ["Si", 0.3333, 0.1667, 0.3926], ["Si", 0.5, 0.5, 0.3926], ["Si", 0.6667, 0.8333, 0.3926], ["Si", 0.5, 1.0, 0.3926], ["Si", 0.6667, 0.3333, 0.3926], ["Si", 0.8333, 0.6667, 0.3926], ["Si", 0.8333, 0.1667, 0.3926], ["C", 0.1667, 0.6667, 0.3783], ["C", 0.3333, 0.0, 0.3783], ["C", 0.1667, 0.1667, 0.3783], ["C", 0.3333, 0.5, 0.3783], ["C", 0.5, 0.8333, 0.3783], ["C", 0.5, 0.3333, 0.3783], ["C", 0.6667, 0.6667, 0.3783], ["C", 0.8333, 0.0, 0.3783], ["C", 0.6667, 0.1667, 0.3783], ["C", 0.8333, 0.5, 0.3783], ["C", 0.0, 0.8333, 0.3783], ["C", 0.0, 0.3333, 0.3783], ["H", 0.1667, 0.6667, 0.3541], ["H", 0.3333, 0.0, 0.3541], ["H", 0.1667, 0.1667, 0.3541], ["H", 0.3333, 0.5, 0.3541], ["H", 0.5, 0.8333, 0.3541], ["H", 0.5, 0.3333, 0.3541], ["H", 0.6667, 0.6667, 0.3541], ["H", 0.8333, 0.0, 0.3541], ["H", 0.6667, 0.1667, 0.3541], ["H", 0.8333, 0.5, 0.3541], ["H", 0.0, 0.8333, 0.3541], ["H", 0.0, 0.3333, 0.3541], ["Si", 0.999, 0.4939, 0.0002], ["Si", 0.1678, 0.8302, 0.0009], ["Si", 0.0015, 0.9962, 0.002], ["Si", 0.165, 0.332, 0.0008], ["Si", 0.3358, 0.6654, 0.9994], ["Si", 0.33, 0.1634, 0.0], ["Si", 0.4983, 0.4956, 0.9989], ["Si", 0.6664, 0.8294, 0.0013], ["Si", 0.4979, 0.9971, 0.9984], ["Si", 0.6625, 0.3284, 0.9989], ["Si", 0.8351, 0.6649, 0.9991], ["Si", 0.8338, 0.1592, 0.0007], ["C", 0.1671, 0.6622, 0.0138], ["C", 0.3339, 0.9989, 0.014], ["C", 0.167, 0.1661, 0.0149], ["C", 0.3341, 0.4987, 0.0138], ["C", 0.5001, 0.8325, 0.0138], ["C", 0.498, 0.33, 0.0135], ["C", 0.6661, 0.662, 0.0135], ["C", 0.8327, 0.9945, 0.0153], ["C", 0.666, 0.1632, 0.013], ["C", 0.8315, 0.4963, 0.0131], ["C", 0.0002, 0.8287, 0.0147], ["C", 0.998, 0.3288, 0.0147], ["Si", 0.1668, 0.6656, 0.0568], ["Si", 0.3338, 0.0001, 0.0568], ["Si", 0.1671, 0.1669, 0.0573], ["Si", 0.3337, 0.5, 0.0568], ["Si", 0.4998, 0.8335, 0.0568], ["Si", 0.4996, 0.3328, 0.0566], ["Si", 0.6666, 0.6655, 0.0567], ["Si", 0.833, 0.9991, 0.0575], ["Si", 0.6662, 0.1659, 0.0564], ["Si", 0.8328, 0.4993, 0.0565], ["Si", 0.9997, 0.832, 0.0572], ["Si", 0.9995, 0.3325, 0.0572], ["C", 0.1667, 0.5, 0.0712], ["C", 0.3333, 0.8333, 0.0712], ["C", 0.1667, 1.0, 0.0712], ["C", 0.3333, 0.3333, 0.0712], ["C", 0.5, 0.6667, 0.0712], ["C", 0.5, 0.1667, 0.0712], ["C", 0.6667, 0.5, 0.0712], ["C", 0.8333, 0.8333, 0.0712], ["C", 0.6667, 1.0, 0.0712], ["C", 0.8333, 0.3333, 0.0712], ["C", 0.0, 0.6667, 0.0712], ["C", 0.0, 0.1667, 0.0712], ["Si", 0.1667, 0.5, 0.1141], ["Si", 0.3333, 0.8333, 0.1141], ["Si", 0.1667, 1.0, 0.1141], ["Si", 0.3333, 0.3333, 0.1141], ["Si", 0.5, 0.6667, 0.1141], ["Si", 0.5, 0.1667, 0.1141], ["Si", 0.6667, 0.5, 0.1141], ["Si", 0.8333, 0.8333, 0.1141], ["Si", 0.6667, 1.0, 0.1141], ["Si", 0.8333, 0.3333, 0.1141], ["Si", 0.0, 0.6667, 0.1141], ["Si", 0.0, 0.1667, 0.1141], ["C", 0.1667, 0.6667, 0.1283], ["C", 0.3333, 0.0, 0.1283], ["C", 0.1667, 0.1667, 0.1283], ["C", 0.3333, 0.5, 0.1283], ["C", 0.5, 0.8333, 0.1283], ["C", 0.5, 0.3333, 0.1283], ["C", 0.6667, 0.6667, 0.1283], ["C", 0.8333, 0.0, 0.1283], ["C", 0.6667, 0.1667, 0.1283], ["C", 0.8333, 0.5, 0.1283], ["C", 0.0, 0.8333, 0.1283], ["C", 0.0, 0.3333, 0.1283], ["Si", 0.1667, 0.6667, 0.1711], ["Si", 0.3333, 0.0, 0.1711], ["Si", 0.1667, 0.1667, 0.1711], ["Si", 0.3333, 0.5, 0.1711], ["Si", 0.5, 0.8333, 0.1711], ["Si", 0.5, 0.3333, 0.1711], ["Si", 0.6667, 0.6667, 0.1711], ["Si", 0.8333, 0.0, 0.1711], ["Si", 0.6667, 0.1667, 0.1711], ["Si", 0.8333, 0.5, 0.1711], ["Si", 0.0, 0.8333, 0.1711], ["Si", 0.0, 0.3333, 0.1711], ["C", 1.0, 0.5, 0.1852], ["C", 0.1667, 0.8333, 0.1852], ["C", 0.0, 0.0, 0.1852], ["C", 0.1667, 0.3333, 0.1852], ["C", 0.3333, 0.6667, 0.1852], ["C", 0.3333, 0.1667, 0.1852], ["C", 0.5, 0.5, 0.1852], ["C", 0.6667, 0.8333, 0.1852], ["C", 0.5, 1.0, 0.1852], ["C", 0.6667, 0.3333, 0.1852], ["C", 0.8333, 0.6667, 0.1852], ["C", 0.8333, 0.1667, 0.1852], ["Si", 1.0, 0.5, 0.2281], ["Si", 0.1667, 0.8333, 0.2281], ["Si", 0.0, 0.0, 0.2281], ["Si", 0.1667, 0.3333, 0.2281], ["Si", 0.3333, 0.6667, 0.2281], ["Si", 0.3333, 0.1667, 0.2281], ["Si", 0.5, 0.5, 0.2281], ["Si", 0.6667, 0.8333, 0.2281], ["Si", 0.5, 1.0, 0.2281], ["Si", 0.6667, 0.3333, 0.2281], ["Si", 0.8333, 0.6667, 0.2281], ["Si", 0.8333, 0.1667, 0.2281], ["C", 0.1667, 0.6667, 0.2424], ["C", 0.3333, 0.0, 0.2424], ["C", 0.1667, 0.1667, 0.2424], ["C", 0.3333, 0.5, 0.2424], ["C", 0.5, 0.8333, 0.2424], ["C", 0.5, 0.3333, 0.2424], ["C", 0.6667, 0.6667, 0.2424], ["C", 0.8333, 0.0, 0.2424], ["C", 0.6667, 0.1667, 0.2424], ["C", 0.8333, 0.5, 0.2424], ["C", 0.0, 0.8333, 0.2424], ["C", 0.0, 0.3333, 0.2424], ["H", 0.1667, 0.6667, 0.2666], ["H", 0.3333, 0.0, 0.2666], ["H", 0.1667, 0.1667, 0.2666], ["H", 0.3333, 0.5, 0.2666], ["H", 0.5, 0.8333, 0.2666], ["H", 0.5, 0.3333, 0.2666], ["H", 0.6667, 0.6667, 0.2666], ["H", 0.8333, 0.0, 0.2666], ["H", 0.6667, 0.1667, 0.2666], ["H", 0.8333, 0.5, 0.2666], ["H", 0.0, 0.8333, 0.2666], ["H", 0.0, 0.3333, 0.2666], ["O", 0.328, 0.0312, 0.7777], ["Mg", 0.0226, 0.5296, 0.819], ["O", 0.4121, 0.2945, 0.7061], ["O", 0.8634, 0.4799, 0.9101], ["Mg", 0.1524, 0.1705, 0.9431], ["O", 0.0655, 0.1505, 0.8506], ["Lu", 0.8503, 0.0215, 0.8765], ["O", 0.8583, 0.0492, 0.792], ["O", 0.6515, 0.3246, 0.6588], ["O", 0.9563, 0.3354, 0.8327], ["O", 0.1653, 0.6094, 0.9066], ["O", 0.8297, 0.6732, 0.6584], ["Lu", 0.1956, 0.7631, 0.8734], ["O", 0.4853, 0.783, 0.7154], ["O", 0.0511, 0.9994, 0.7203], ["Lu", 0.5121, 0.5071, 0.8035], ["Lu", 0.6635, 0.5011, 0.6839], ["O", 0.7926, 0.9737, 0.7187], ["Lu", 0.0226, 0.6648, 0.934], ["Lu", 0.1617, 0.9156, 0.7444], ["O", 0.499, 0.0007, 0.6569], ["O", 0.3615, 0.3145, 0.8339], ["O", 0.5543, 0.3506, 0.7827], ["Lu", 0.6665, 0.6479, 0.932], ["O", 0.1326, 0.2831, 0.7191], ["Lu", 0.8678, 0.8591, 0.6888], ["O", 0.3315, 0.6775, 0.6579], ["Mg", 0.2297, 0.3849, 0.7559], ["Lu", 0.1879, 0.1727, 0.6867], ["O", 0.7186, 0.8561, 0.9084], ["O", 0.4068, 0.5913, 0.8357], ["O", 0.1743, 0.8288, 0.9642], ["O", 0.46, 0.6313, 0.9033], ["Lu", 0.4651, 0.941, 0.7541], ["O", 0.3305, 0.1565, 0.655], ["Lu", 0.4448, 0.1766, 0.814], ["O", 0.1752, 0.4876, 0.7865], ["O", 0.2879, 0.3192, 0.9063], ["Lu", 0.8294, 0.6422, 0.7514], ["O", 0.224, 0.9928, 0.8383], ["O", 0.7037, 0.6782, 0.7167], ["O", 0.3188, 0.942, 0.7123], ["Lu", 0.4722, 0.1426, 0.6878], ["O", 0.6545, 0.9443, 0.844], ["Lu", 0.2567, 0.4982, 0.9288], ["O", 0.1541, 0.8467, 0.6554], ["Lu", 0.1986, 0.0914, 0.882], ["O", 0.8367, 0.1462, 0.9637], ["Mg", 0.3388, 0.68, 0.7993], ["Mg", 0.4985, 0.377, 0.7431], ["Lu", 0.7524, 0.1503, 0.8225], ["O", 0.6497, 0.3177, 0.9615], ["O", 0.8934, 0.5158, 0.7819], ["O", 0.9508, 0.6086, 0.851], ["Mg", 0.5446, 0.0871, 0.8834], ["O", 0.8395, 0.668, 0.9612], ["O", 0.1398, 0.8786, 0.9047], ["Lu", 0.1634, 0.347, 0.8252], ["O", 0.2185, 0.7098, 0.8279], ["O", 0.4995, 0.4912, 0.9612], ["Lu", 0.7259, 0.2921, 0.7558], ["O", 0.4125, 0.1394, 0.9047], ["O", 0.6108, 0.1212, 0.7873], ["O", 0.008, 0.0007, 0.9657], ["O", 0.8611, 0.8714, 0.8394], ["O", 0.0203, 0.6999, 0.7243], ["Lu", 0.0016, 0.3472, 0.6885], ["Lu", 0.8094, 0.2971, 0.9362], ["O", 0.7428, 0.1448, 0.8988], ["Mg", 0.5881, 0.7279, 0.7466], ["O", 0.0092, 0.0177, 0.657], ["O", 0.6098, 0.1195, 0.722], ["O", 0.6147, 0.2185, 0.8476], ["Mg", 0.8537, 0.9888, 0.942], ["O", 0.1706, 0.3402, 0.6593], ["Lu", 0.8513, 0.6889, 0.8225], ["O", 0.1828, 0.5469, 0.7112], ["Lu", 0.0465, 0.0251, 0.812], ["O", 0.4263, 0.875, 0.8885], ["Lu", 0.1926, 0.735, 0.687], ["O", 0.2469, 0.7635, 0.7672], ["O", 0.013, 0.5164, 0.6598], ["Lu", 0.383, 0.5757, 0.6924], ["O", 0.8308, 0.1695, 0.6604], ["Mg", 0.311, 0.9902, 0.9382], ["O", 0.3516, 0.6705, 0.9618], ["O", 0.6092, 0.4649, 0.9028], ["Lu", 0.5146, 0.8406, 0.9315], ["Lu", 0.752, 0.4326, 0.8703], ["O", 0.5293, 0.8087, 0.781], ["O", 0.6843, 0.8414, 0.6585], ["Lu", 0.6415, 0.9738, 0.6888], ["Mg", 0.4821, 0.3101, 0.9347], ["O", 0.4859, 0.9882, 0.9606], ["O", 0.3217, 0.1607, 0.9622], ["O", 0.1646, 0.3351, 0.9637], ["O", 0.1484, 0.2188, 0.784], ["Mg", 0.7017, 0.8631, 0.807], ["O", 0.0165, 0.8293, 0.7863], ["O", 0.708, 0.6918, 0.785], ["O", 0.4353, 0.5134, 0.754], ["O", 0.6695, 0.8275, 0.9637], ["Lu", 0.4502, 0.459, 0.8738], ["Lu", 0.9524, 0.1225, 0.7473], ["Mg", 0.2081, 0.8573, 0.8044], ["O", 0.6993, 0.4366, 0.7281], ["O", 0.9217, 0.3162, 0.7381], ["O", 0.9959, 0.4845, 0.9629], ["Mg", 0.5015, 0.7687, 0.8649], ["Lu", 0.0787, 0.5571, 0.7516], ["O", 0.6508, 0.5326, 0.842], ["O", 0.0138, 0.0748, 0.9095], ["O", 0.4968, 0.5127, 0.6585]]}, "definitions": "The barrier for holes is the channel's valence edge less the insulator's, and that for electrons is the insulator's conduction edge less the channel's. By our own rule, the glass's valence edge passes over one filled level for every 20 anions, which in oxides usually puts it 0.2 to 0.7 eV under the highest, and with nitrogen can put it further. Its conduction edge passes over up to as many empty levels that are spread over fewer than ten atoms.", "run_times": ["r²SCAN and HSE06 on the channel's crystal (8 atoms): 8 s on 16 vCPUs (Intel Xeon).", "melt, quench and vibrations of the glass with PET-MAD, 6 runs (108 atoms): 1,909 to 2,036 s each on 4 vCPUs (AMD EPYC).", "r²SCAN relaxation of the glass in the DFT code, 6 runs (108 atoms): 130 to 658 s each on 16 vCPUs (AMD EPYC, Intel Xeon).", "levels of the glass in the DFT code, once with HSE06 and twice with dielectric-dependent PBE0, 6 runs (108 atoms): 650 to 868 s each on 16 vCPUs (AMD EPYC, Intel Xeon).", "melt and quench of the insulator on the channel with PET-MAD, 10 runs (281 atoms): 825 to 1,439 s each on 16 vCPUs (AMD EPYC, Intel Xeon).", "r²SCAN relaxation of the stack in the DFT code, 10 runs (377 atoms): 277 to 1,169 s each on 16 vCPUs (Intel Xeon)."]}